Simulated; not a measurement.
{"formula": "K3MgBr6", "space_group": "Cmc2_1", "property": "electric field gradients and quadrupole couplings", "method": {"name": "r²SCAN+rVV10", "program": "dft", "known_error": "In our tests on 74 crystals, 83 quadrupole couplings of various elements lay typically 10% from the measured ones, and within 25% four times in five, though small ones can be far off."}, "notes": ["The gradients are for atoms at rest. Vzz is the tensor's principal value of largest size. A coupling is the size of eQVzz/h, for the isotope's tabulated quadrupole moment Q (Stone, IAEA, INDC(NDS)-0833, 2021). A site's number counts its element's sites in the structure's order."], "caution": "Some of these results are doubtful; see the notes after them.", "values": {"sites": {"K1": {"Vzz_1e21_V_per_m2": -1.01, "asymmetry": 0.78, "isotope": "39K", "quadrupole_coupling_size_MHz": 1.47, "highest_NQR_line_MHz": 0.807}, "K2": {"Vzz_1e21_V_per_m2": 1.37, "asymmetry": 0.95, "isotope": "39K", "quadrupole_coupling_size_MHz": 2.0, "highest_NQR_line_MHz": 1.14}, "Mg": {"Vzz_1e21_V_per_m2": 0.28, "asymmetry": 0.22, "isotope": "25Mg", "quadrupole_coupling_size_MHz": 1.36, "highest_NQR_line_MHz": 0.405}, "Br1": {"Vzz_1e21_V_per_m2": 9.36, "asymmetry": 0.32, "Vzz_axis": "along c (towards a neighbouring Mg)", "isotope": "79Br", "quadrupole_coupling_size_MHz": 69.9, "highest_NQR_line_MHz": 35.5}, "Br2": {"Vzz_1e21_V_per_m2": 10.8, "asymmetry": 0.76, "Vzz_axis": "towards a neighbouring Mg", "isotope": "79Br", "quadrupole_coupling_size_MHz": 80.6, "highest_NQR_line_MHz": 44.0}, "Br3": {"Vzz_1e21_V_per_m2": 12.4, "asymmetry": 0.5, "Vzz_axis": "towards a neighbouring Mg", "isotope": "79Br", "quadrupole_coupling_size_MHz": 92.4, "highest_NQR_line_MHz": 48.1}, "Br4": {"Vzz_1e21_V_per_m2": 53.2, "asymmetry": 0.04, "Vzz_axis": "along c (towards a neighbouring Br)", "isotope": "79Br", "quadrupole_coupling_size_MHz": 397, "highest_NQR_line_MHz": 199}}}, "structure": {"cell": {"a": 13.518, "b": 17.399, "c": 6.148}, "sites": [["K", "4a", 0, 0.1196, 0], ["K", "8b", 0.1806, 0.388, 0.0316], ["Mg", "4a", 0, 0.2959, 0.5995], ["Br", "4a", 0, 0.2887, 0.1997], ["Br", "4a", 0, 0.4353, 0.6913], ["Br", "8b", 0.1542, 0.2308, 0.7204], ["Br", "8b", 0.1573, 0.0036, 0.269]], "relaxed_in": "r²SCAN+rVV10", "starting_structure": "a calculated one from the Alexandria database"}, "ground_state": {"method": "r²SCAN+rVV10", "program": "dft", "energy_above_hull_meV_per_atom": 95, "magnetic_order": "none"}, "notes_on_the_results": {"notes": ["By Löwdin's projections, Br2's p orbital along the axis of Vzz holds 1.86 electrons, and the two across it 1.94 each on average; Br3's p orbital along the axis of Vzz holds 1.86 electrons, and the two across it 1.95 each on average; Br4's p orbital along the axis of Vzz holds 1.49 electrons, and the two across it 1.96 each on average. These counts move charge from anions to cations, so they compare only between sites with like neighbours, and to about 0.03 electron. In our tests such counts followed large changes of a gradient, but not always those of about 10%.", "At K1, K2 and Mg, a coarser mesh of k-points may change the gradient by up to a quarter, or by 0.04 × 10²¹ V/m² where it is small.", "Where the asymmetry is near 1, Vzz's sign and axis say little.", "The remaining notes are on the crystal's structure and ground state.", "In our runs, under 1% of the halogen-rich crystals that began from a measured structure were metals without moments. So the real crystal may distort, split its valences or take moments, and have a gap, though HSE06 seldom opened one in such a metal's own structure."]}, "run_times": {"this_property": ["r²SCAN+rVV10 single point with electric field gradients, 2 runs (20 atoms): 39 s (120 k-points) and 70 s (288 k-points) on 16 vCPUs (Intel Xeon).", "r²SCAN+rVV10 single point (20 atoms, 120 k-points): 57 s on 16 vCPUs (Intel Xeon).", "Together these used 44 vCPU-minutes."]}}